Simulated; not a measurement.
{"property": "core-level binding energies and their shifts (XPS)", "surface": "bare Al(111)", "species": "What this step leaves on the surface.", "step": "Dissociative adsorption, on bare Al(111): AlMe₃ monomer dissociates at its bond to Me", "equation": "AlMe₃ → AlMe₂* + Me*", "notation": "A star marks what is bound to the surface. Me is methyl. AlMe₃ arrives as a monomer. Such compounds can form dimers or chains, and the energies leave out what it takes to part those.", "molecules": ["AlMe₃, trimethylaluminium (TMA)"], "structure_from": "r²SCAN+rVV10 in our DFT code relaxed it, after a search with a learned potential. In that functional the step's energy is -0.49 eV, where a negative one is downhill. That doesn't show that the step occurs, and the product may have lower forms.", "series": ["Core levels after a step on several surfaces: AlMe₃ monomer dissociates at its bond to Me, changing the surface", "Core levels after a step on bare Al(111): MMe₃ dissociates at its bond to Me, changing the central atom M", "Core levels after a step on bare Al(111): AlL₃ dissociates at its bond to L, changing the ligand L", "Core levels after a step on bare Al(111): a precursor of Al dissociates at its bond to Me, changing the rest of the precursor", "Core levels after a step on bare Al(111): AlMe₃ monomer loses one Me after another, the first as it arrives from the gas, changing the number of ligands already lost"], "slab": "The slab was cut from the bulk crystal, with 4 atomic layers. The lowest 2 are held at the bulk's places. Here its cell has 65 Al, 3 C and 9 H in all, on 1.10 nm², which makes 0.91 of the added species per nm².", "definition": "A binding energy is the energy that takes one electron out of that atom's core shell, with the other electrons relaxed and the nuclei held, as in the main line of an X-ray photoelectron spectrum (XPS). It counts from the Fermi level. For a shift from a gas, the clean face's work function is added. A shift is this line less the other, so that a positive one is a higher binding energy. Its initial-state part is the change in the depth of the shell's Kohn–Sham level without a hole, and its final-state part is the rest, which is negative where the hole is better screened. Satellites, multiplets and vibrations are left out.", "method": "Plane-wave PAW DFT in VASP 6.6.1, in r²SCAN, RPBE and PBEsol, all on that one structure, with a cutoff of 450 eV, real-space projectors, Gaussian smearing of 0.15 eV, a Γ-centred 3×3 mesh, and the Coulomb kernel cut off across the vacuum. The PAW files are Al_GW, C and H. Each energy is the difference of two self-consistent total energies, with and without the hole (ΔSCF). The hole is spherical and has no spin, and the rest of the core is frozen. The runs have no spin. The electron goes to the Fermi level. Our own classical correction, for a charge and its mirror image with the calculated dipole, takes out the repulsion of the hole's periodic images. Charges are Bader's, from critic2, and count the hole's own. They're only a rough guide to a shift, since a hole makes its atom's basin swell, and the border between two atoms of one element moves easily. So a species' gain of Bader electrons overstates what the hole draws from the slab, most of all where its atom is bonded to the surface. A bond here is a distance within about 0.4 Å of the sum of two covalent radii. For H that is 0.3 Å, so a line's fragment may be named without an H that bridges to the surface.", "scale": "The calculation gives only differences, so each functional is made to match one measured line of each element, which no shift depends on: Al 2p3/2 at 72.7 eV from the Fermi level in aluminium (as given by Preobrajenski et al., 2021); C 1s at 290.84 eV in CH4 gas (as given by Wang and Chong, 2025).", "known_errors": "Our lab check was on faces of metals, clean and with atoms or small molecules. r²SCAN missed 19 measured shifts of the substrate's own top atoms by 0.07 eV on average, or 20% of their mean size (RPBE by 0.06 eV and PBEsol by 0.06 eV), and by 0.1 at most, and had the right sign in 15 of the 15 of 0.2 eV or more. It missed 34 binding energies by 0.20 eV on average, or 0.05% (RPBE by 0.26 eV and PBEsol by 0.27 eV), and by 0.7 at most. In a change of those from one species or surface to another it missed by 0.29 eV, or 23% of the changes' mean size. That met our own marks. It had no case like this one, with such a species on this sort of substrate, so these values' errors may be larger. On the molecules by which we chose the PAW files, r²SCAN's shifts differed on average from those of all-electron PySCF, whose whole core relaxes, by 0.15 eV for Al (6%; 6 molecules; 0.09 eV in the final-state part alone) and 0.05 eV for C (1%; 10 molecules; 0.03 eV in the final-state part alone). In tests on Al, Cu or Ru, a line moved by 0.02 eV on average and 0.07 at most with the holes twice as far apart, at the same coverage (6 holes, in PBEsol); by 0.01 eV on average and 0.02 at most with a finer k-mesh (6 holes, in PBEsol); by 0.04 eV on average and 0.14 at most with a cutoff of 600 eV and exact projectors (6 holes, in r²SCAN). At the top of a tall species the holes' distance moved one by 0.11 eV. No thicker slab of a metal was tested. No shift of a surface species from a free molecule was checked against measurements, and such a one also has the error of the face's vacuum level. The lines are for this coverage, and include the field of the species in the other cells. In three PBEsol tests outside metals, a quarter of the coverage moved a line by 0.14 to 0.37 eV, or 14 to 27% of the species' change to the vacuum level. A line also depends on its structure: bonds 0.02 Å shorter moved one molecule's Hf 4f by 0.22 eV.", "substrate": {"about": "Its own lines are of a hole in a supercell of 64 atoms of the bulk crystal, at the slab's calculated lattice. The scales' crystals have lattices of their own, so even a pure metal's line can differ a little from the one that sets its scale.", "binding_energy_eV": {"Al 2p3/2": {"r²SCAN": 72.65, "RPBE": 72.64, "PBEsol": 72.64}}, "clean_face's_work_function_eV": {"r²SCAN": 4.07, "RPBE": 3.97, "PBEsol": 4.1}, "work_function_with_the_species_in_r²SCAN_eV": 4.18}, "lines": [{"line": "Al 2p3/2", "atom": "Al1", "which_is": "Al in C2H6Al, bonded to 2 C, and to Al of the surface", "atoms_like_it_with_itself": 1, "bond_lengths_ang": {"C": [1.97, 1.97], "surface Al": [2.77]}, "height_over_the_clean_face's_outermost_heavy_atom_ang": 2.3, "binding_energy_eV": {"r²SCAN": 72.51, "RPBE": 72.54, "PBEsol": 72.56}, "shifts": [{"from": "the substrate's own line", "eV": {"r²SCAN": -0.14, "RPBE": -0.1, "PBEsol": -0.08}, "initial-state_part_in_r²SCAN_eV": -0.53, "final-state_part_in_r²SCAN_eV": 0.39}, {"from": "free AlMe3's Al bonded to 3 C", "eV": {"r²SCAN": -2.76, "RPBE": -2.77, "PBEsol": -2.66}, "initial-state_part_in_r²SCAN_eV": 0.68, "final-state_part_in_r²SCAN_eV": -3.44}], "in_r²SCAN": {"bader_charge_without_and_with_the_hole_e": [1.61, 0.65], "species'_gain_of_bader_electrons_with_the_hole": 1.64, "correction_for_the_hole's_images_already_included_eV": -0.01}}, {"line": "C 1s", "atom": "C2", "which_is": "C in CH3, bonded to 3 H, and to Al of the surface", "atoms_like_it_with_itself": 1, "bond_lengths_ang": {"H": [1.09, 1.09, 1.09], "surface Al": [2.01]}, "height_over_the_clean_face's_outermost_heavy_atom_ang": 2.6, "binding_energy_eV": {"r²SCAN": 283.09, "RPBE": 283.15, "PBEsol": 283.22}, "shifts": [{"from": "free AlMe3's C bonded to 3 H and Al", "eV": {"r²SCAN": -2.29, "RPBE": -2.32, "PBEsol": -2.22}, "initial-state_part_in_r²SCAN_eV": 0.28, "final-state_part_in_r²SCAN_eV": -2.57}], "in_r²SCAN": {"bader_charge_without_and_with_the_hole_e": [-0.67, -1.37], "species'_gain_of_bader_electrons_with_the_hole": 0.49, "correction_for_the_hole's_images_already_included_eV": -0.04}}, {"line": "C 1s", "atom": "C3", "which_is": "C in C2H6Al, bonded to 3 H and Al", "atoms_like_it_with_itself": 2, "bond_lengths_ang": {"H": [1.09, 1.09, 1.1], "Al": [1.97]}, "height_over_the_clean_face's_outermost_heavy_atom_ang": 3.4, "binding_energy_eV": {"r²SCAN": 283.33, "RPBE": 283.38, "PBEsol": 283.44}, "shifts": [{"from": "free AlMe3's C bonded to 3 H and Al", "eV": {"r²SCAN": -2.06, "RPBE": -2.1, "PBEsol": -2.01}, "initial-state_part_in_r²SCAN_eV": 0.22, "final-state_part_in_r²SCAN_eV": -2.28}], "in_r²SCAN": {"bader_charge_without_and_with_the_hole_e": [-0.74, -1.37], "species'_gain_of_bader_electrons_with_the_hole": 0.74, "correction_for_the_hole's_images_already_included_eV": -0.09}}, {"line": "Al 2p3/2", "atom": "Al4", "which_is": "surface Al bonded to 6 Al, and to C of the species", "atoms_like_it_with_itself": 1, "bond_lengths_ang": {"Al": [2.88, 2.88, 2.88, 2.88, 2.89, 2.89], "species C": [2.01]}, "height_over_the_clean_face's_outermost_heavy_atom_ang": 0.6, "binding_energy_eV": {"r²SCAN": 72.57, "RPBE": 72.61, "PBEsol": 72.62}, "shifts": [{"from": "the substrate's own line", "eV": {"r²SCAN": -0.08, "RPBE": -0.03, "PBEsol": -0.02}, "initial-state_part_in_r²SCAN_eV": -0.17, "final-state_part_in_r²SCAN_eV": 0.09}], "in_r²SCAN": {"bader_charge_without_and_with_the_hole_e": [1.0, -0.24], "correction_for_the_hole's_images_already_included_eV": 0.0}}, {"line": "Al 2p3/2", "atom": "Al5", "which_is": "surface Al bonded to 9 Al, and to Al of the species", "atoms_like_it_with_itself": 1, "bond_lengths_ang": {"Al": "2.80 to 2.88", "species Al": [2.77]}, "height_over_the_clean_face's_outermost_heavy_atom_ang": 0.1, "binding_energy_eV": {"r²SCAN": 72.45, "RPBE": 72.5, "PBEsol": 72.52}, "shifts": [{"from": "the substrate's own line", "eV": {"r²SCAN": -0.2, "RPBE": -0.15, "PBEsol": -0.12}, "initial-state_part_in_r²SCAN_eV": -0.18, "final-state_part_in_r²SCAN_eV": -0.02}], "in_r²SCAN": {"bader_charge_without_and_with_the_hole_e": [-0.08, -1.5], "correction_for_the_hole's_images_already_included_eV": 0.0}}], "agreement_of_the_functionals": {"shifts_whose_sign_they_agree_on": 4, "shifts_whose_sign_they_disagree_on": 0, "other_shifts_within_0.1_eV_of_zero_in_one_or_more": 2, "their_mean_span": "0.08 eV, or 7% of the shifts' mean size"}, "clean_face's_top_atoms'_binding_energies_in_r²SCAN_eV": ["Al bonded to 9 Al, 0.0 Å deep: 72.58", "Al bonded to 12 Al, 2.3 Å deep: 72.63"], "structure": {"about": "In Å, with z along the outward normal. The atoms with lines are numbered, and the rest of the species and the slab's nearest atoms follow.", "cell_ang": [[11.281, 0.0, 0.0], [-5.641, 9.77, 0.0], [0.0, 0.0, 22.0]], "atoms": ["Al1 0.00 0.00 0.00", "C2 -2.93 1.70 0.26", "C3 -0.87 -1.42 1.06", "Al4 -2.87 1.66 -1.75", "Al5 1.40 -0.81 -2.25", "H -2.91 0.70 0.69", "H -3.85 2.19 0.59", "H -2.09 2.27 0.67", "C 0.77 1.49 1.04", "H 0.70 2.47 0.57", "H 1.84 1.30 1.21", "H 0.28 1.54 2.02", "H -0.17 -2.26 1.19", "H -1.12 -1.03 2.05", "H -1.78 -1.84 0.62", "Al 2.80 -3.24 -2.32", "Al 4.20 -0.80 -2.32", "Al -0.03 -3.25 -2.34", "Al 2.79 1.65 -2.34", "Al -1.45 -0.79 -2.36", "Al -0.05 1.65 -2.36", "Al 1.38 -2.42 -4.63", "Al 2.78 0.02 -4.62", "Al -0.03 0.01 -4.61", "Al -4.27 4.10 -2.36", "Al -1.45 4.09 -2.36", "Al -4.27 -0.79 -2.35", "Al -5.68 1.64 -2.35", "Al -4.24 2.44 -4.61", "Al -2.86 0.05 -4.61", "Al -1.48 2.44 -4.62", "Al 1.38 4.09 -2.35", "Al 2.79 6.53 -2.34"]}, "run_times": ["the ground state of a slab in VASP, in PBEsol and then RPBE and then r²SCAN (77 atoms): 872 s on 16 vCPUs (AMD EPYC).", "a core hole of a slab in VASP, in PBEsol and then RPBE and then r²SCAN, 5 runs (77 atoms): 397 to 1,485 s each on 16 vCPUs (AMD EPYC, Intel Xeon)."]}